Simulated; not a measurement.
{"formula": "Ca4Pt2In5", "space_group": "P2/m", "property": "optical response and colour of a metal", "method": {"name": "r²SCAN", "program": "dft", "known_error": "In our tests on 21 metals, its reflectance near 633 nm missed the measured one by 4 percentage points in the median, but by 19 to 28 in copper, TiN and AuAl₂, and in an earlier test by 38 in VN."}, "notes": ["The spectrum is that of independent particles, without local fields or spin–orbit coupling. The free electrons' damping isn't calculated, but taken as 0.1 eV. The transitions between bands are smeared by 0.1 eV, and their lifetimes, which would smooth peaks and dips, are left out.", "A reflectance is a flat surface's at normal incidence, and the colour is that of its mirror reflection in daylight. They and ε are means over polarisations. The film is free-standing and has that mean ε, and the sunlight is AM1.5G. The sphere is far smaller than the wavelength, and a value for a range is a mean over photon energy.", "The lowest plasmon is taken as the first energy at which ε₁ rises through zero with an ε₂ under 2, or under 5 if that zero is sharp. The strongest peak of energy loss can lie far higher. Over 8 eV ε₁ often grazes zero, so the plasmon can be many eV wide, and another zero could have counted. Its energy hasn't been tested against measurement."], "values": {"unscreened_plasma_energy_of_free_electrons_eV": 4.84, "least_unscreened_plasma_energy_over_polarisations_eV": 4.21, "polarisation_of_plasmon_and_onset": "in the direction in which the crystal conducts best", "lowest_plasmon_eV": 11.39, "interband_onset_eV": null, "reflectance_percent": {"450 nm": 58, "550 nm": 59, "633 nm": 62, "650 nm": 63}, "permittivity_at_633_nm": {"ε1": -9.2, "ε2": 12}, "interband_ε2": {"0.5 eV": 89, "0.75 eV": 47, "1 eV": 27, "1.25 eV": 17, "1.5 eV": 15, "2 eV": 12, "3 eV": 6.9, "5 eV": 4.2}, "plasmonic_quality_−ε1/ε2_at_633_nm": 0.74, "colour_CIELAB": {"L*": 81, "a*": 1, "b*": 2, "C*": 2}, "sunlight_absorbed_by_an_opaque_piece_percent": 31, "daylight_through_a_10_nm_film_percent": 34, "width_of_hyperbolic_range_eV": 0.0, "absorption_of_a_small_sphere_in_water_um2_per_um3": {"400 to 700 nm": 26, "700 to 1350 nm": 5.2}, "mean_interband_ε2_from_800_to_2500_nm": 34}, "structure": {"cell": {"a": 7.658, "b": 3.751, "c": 9.791, "beta": 93.68}, "sites": [["Ca", "2m", 0.2745, 0, 0.5522], ["Ca", "2m", 0.3327, 0, 0.1399], ["Pt", "2n", 0.4298, 0.5, 0.3576], ["In", "1b", 0, 0.5, 0], ["In", "2n", 0.0602, 0.5, 0.3152], ["In", "2n", 0.3126, 0.5, 0.8347]], "relaxed_in": "r²SCAN", "starting_structure": "a calculated one from the Alexandria database"}, "ground_state": {"method": "r²SCAN", "program": "dft", "energy_above_hull_meV_per_atom": 116, "magnetic_order": "none"}, "notes_on_the_results": {"notes": ["The free electrons' plasma energy is 4.84 eV (5.4 along b, 4.9 at 26° from a and 4.2 at 30° from c). The plasmon is given for light polarised in the direction in which the crystal conducts best. With the transitions between bands, the lowest plasmon lies at 11.39 eV, where that polarisation's ε₁ rises through zero and ε₂, with the free electrons' part, is 0.67.", "For light polarised in the direction in which the crystal conducts best, the ε₂ of the transitions between bands is already over 1 at 0.3 eV, the lowest energy that is looked at, so no onset is given. A clear window, in which it stays under 1 just above the plasmon, is looked for only where the plasmon lies under 5 eV.", "At 633 nm, by axis, ε is −16 + 13i at 35° from a, −8.4 + 18i at 39° from c and −2.8 + 6.1i along b. Depending on the polarisation, the reflectance runs from 47 to 75%, a contrast of 29 points by the unrounded values.", "The absorption of a small sphere of it in water has no strong, clear peak between 0.5 and 5 eV, but rises to 117 μm² per μm³ by 5 eV. The sphere's plasmon needs ε₁ near −3.5 and a small ε₂."]}, "run_times": {"this_property": ["r²SCAN single point with independent-particle optics (11 atoms, 216 k-points, 182 bands, k·p interpolation between the k-points): 77 s on 16 vCPUs (Intel Xeon)."]}}